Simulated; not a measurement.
{"formula": "Co3Ga", "space_group": "Immm", "property": "band gap", "method": {"name": "HSE06, without phonons or spin–orbit coupling", "program": "dft", "known_error": "In our tests HSE06 closed several narrow gaps, of up to 0.3 eV, and an optical one of 0.75 eV. A zero can also be false where the real crystal has a lower symmetry."}, "notes": ["The remaining notes are on the crystal's structure and ground state.", "r²SCAN puts the magnetic metals Cr, Fe and Co too low in energy beside many of their compounds, so one that has been made can seem unstable, most of all where that element is among its competing phases.", "r²SCAN can give a metal moments that are too large, or that the real one lacks, and can choose the wrong order."], "values": {"band_gap_eV": 0.0}, "structure": {"cell": {"a": 2.897, "b": 3.969, "c": 8.017}, "sites": [["Co", "2a", 0, 0, 0], ["Co", "4j", 0.5, 0, 0.2442], ["Ga", "2c", 0.5, 0.5, 0]], "relaxed_in": "r²SCAN", "starting_structure": "a calculated one from the Alexandria database"}, "ground_state": {"method": "r²SCAN", "program": "dft", "energy_above_hull_meV_per_atom": 9, "band_gap_eV": 0.0, "magnetic_order": "ferromagnetic"}, "notes_on_the_results": {"notes": ["Neither spin has a gap at the Fermi level in HSE06.", "The remaining notes are on the crystal's structure and ground state.", "The crystal's relaxation began in space group Imm2 with 4 atoms in the primitive cell, and ended within 0.03 Å of the higher symmetry of space group Immm."]}, "run_times": {"this_property": ["HSE06 single point with band energies (4 atoms, 384 k-points, bands at 8 k-points, spin-polarised): 41 s on 16 vCPUs (AMD EPYC).", "HSE06 single point (4 atoms, 384 k-points, spin-polarised): 22 s on 16 vCPUs (AMD EPYC).", "Together these used 17 vCPU-minutes."]}}